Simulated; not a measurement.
{"formula": "SrMn(CO3)2", "space_group": "R-3", "property": "Bader charges", "method": {"name": "r²SCAN+U (U = 1.7 eV on Mn), with Bader's analysis of the density", "program": "our DFT code", "known_error": "In our tests on over 100 crystals, our DFT code's and VASP's mean charges of an element differed by 0.01 e in the median, and by about 0.3 e at most, in perchlorates, where our DFT code's match a calculation with all the electrons."}, "notes": ["A Bader charge is not an oxidation state: in a salt it's usually smaller, and in an alloy it also counts how the atoms share the space.", "Our own script averages the atoms' charges, and gives any maximum of the density on a bond between two like atoms of a non-metal or metalloid to those atoms.", "The remaining notes are on the crystal's structure and ground state.", "In our tests on oxides of divalent Mn or Ni, the gap in r²SCAN with a U was mostly too narrow, by up to 1.8 eV.", "r²SCAN+U can choose the wrong magnetic order, or give one to a crystal that really has none."], "values": {"mean_charges_e": {"Sr": 1.71, "Mn": 1.63, "C": 2.36, "O": -1.34}, "mean_basin_volumes_Å3": {"Sr": 17.1, "Mn": 10.0, "C": 3.3, "O": 14.6}}, "structure": {"cell": {"a": 4.991, "c": 16.884}, "sites": [["Sr", "3a", 0, 0, 0], ["Mn", "3b", 0, 0, 0.5], ["C", "6c", 0, 0, 0.2423], ["O", "18f", 0.0448, 0.2771, 0.2436]], "relaxed_in": "r²SCAN+U (U = 1.7 eV on Mn)", "starting_structure": "a calculated one from the Alexandria database"}, "ground_state": {"method": "r²SCAN+U", "program": "our DFT code", "energy_above_hull_meV_per_atom": 19, "magnetic_order": "antiferromagnetic"}, "run_times": {"this_property": ["Our DFT code, r²SCAN+U single point with Bader charges (20 atoms, 200 k-points, spin-polarised): 33 s on 16 vCPUs (AMD EPYC)."]}}